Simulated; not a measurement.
{"material": "amorphous SiO₂/largely crystalline HfO₂ with an oxide layer of 75% Ag and 25% Be", "family": "dipole layers between amorphous silica and largely crystalline hafnia", "design": {"dopant": "Be", "codopant": "Ag", "share": 75}, "added_cations_1e14_per_cm2": {"Ag": 5.44, "Be": 1.81}, "method": "Learned potentials made this structure. NEP89 quenched the two films, and PET-MAD relaxed them, and then, with every mass set to 25 u, melted the middle of the stack at 5000 K, held it at 3200 K for 4.5 ps, cooled it to 1400 K in 9 ps and then to 100 K, and relaxed it. r²SCAN at 500 eV (PAW, Γ point, dipole correction) then relaxed it for up to 12 steps, towards 0.12 eV/Å. Atoms tagged 0 stayed where the potentials put them, and those tagged 2 moved as one body. The undoped stacks' and crystalline oxides' values were calculated beforehand in the DFT code, with the same PAW files. A threshold shift is the vacuum step of a blank, which is the same stack with a layer of HfO₂, less this stack's.", "check_against_measurements": "This method missed its check: for six elements, differences between mean shifts were 0.32 V off, where 0.25 was allowed and predicting no change gives 0.44. That supports a large change's direction, and not its size. The other quantities are unchecked. No measured shift was compared for Ag. No measured shift was compared for Be.", "limits": "There is no silicon channel, gate metal or fixed charge, and the layer was put at the interface by hand. The potentials have no explicit long-range electrostatics. PET-MAD's energies favour large dipoles more than r²SCAN's do, so it probably exaggerates differences between layers. The slab's free faces can set its gap. The melt's height is fixed by an assumed volume for each oxide, which the added thickness mostly repeats.", "note": "This is one small glass. Its step scatters from glass to glass by 0.6 to 1.2 V, depending on the layer, so only the mean of many is a prediction. A state's shares are as the DFT code divides it among the atoms, and another division would give other shares.", "zero_of_the_shifts": "The blank only adds HfO₂ to HfO₂, which should shift nothing, yet its vacuum step lies 0.26 ± 0.05 V from that of the stack with no layer, for an unknown cause. So the zero of these shifts is unsure by about that much, and those from the blank were mostly more negative than the measured ones.", "threshold_shift_of_all_cells_V": {"mean": -0.872, "standard_error": 0.078, "cells": 122, "mean_from_the_stack_with_no_layer": -0.612}, "r2SCAN": {"vacuum_step_hafnia_less_silica_eV": -1.183, "slab_gap_eV": 2.492, "highest_filled_state_shares": {"O": 0.38, "Si": 0.01, "Hf": 0.01, "Ag": 0.59, "Be": 0.01}, "lowest_empty_state_shares": {"O": 0.42, "Si": 0.04, "Hf": 0.04, "Ag": 0.49, "Be": 0.02}, "threshold_shift_V": -0.425, "largest_force_left_eV_per_angstrom": 0.103, "dopants": {"Ag": {"effective_coordination_number": 2.63, "oxygen_bond_angstrom": 2.241, "share_of_its_oxygens_on_Si": 0.5, "share_of_its_oxygens_on_Hf": 0.64}, "Be": {"effective_coordination_number": 2.96, "oxygen_bond_angstrom": 1.541, "share_of_its_oxygens_on_Si": 0.33, "share_of_its_oxygens_on_Hf": 0.67}}, "Si_O_Si_bridges": 43, "oxygens_on_one_Si": 10, "O_O_bonds": 0}, "structure_from_the_learned_potentials": {"cell_angstrom": [10.5, 10.5, 28.0], "elements": "O O O Si O Si O Si O O O Si Si O Si O Si O O Si O O O Si Si O O O Si Si O Si O Si O Si O Si O Si O O Si O Si O O O O Si O O O O O O O O O O Si O Si O Si O O O O O Si O Hf Hf O Hf O O O O O O Hf O Hf Hf O Hf O Hf O O O O O Hf Hf Hf O O Hf O Hf O O O O Hf Hf O O O Hf O O O Hf O O Hf O O O Hf O O O O O O Hf O Hf O O O Hf O O Hf O O Hf O Ag Ag O Be Ag Ag O O Be Ag O O Ag", "tags": "1110100110100011111010010000001110010101011001001011010100111100100011102221121221221211112211121112121211212121221211222122212121112122121212211111111111111", "positions_angstrom": [[2.691, 6.01, 9.964], [4.419, 3.851, 14.102], [4.665, 0.172, 9.79], [3.048, 6.274, 8.389], [5.698, 5.646, 9.617], [3.704, 4.766, 5.923], [3.866, 1.414, 7.434], [3.575, 9.789, 10.783], [0.152, 8.827, 12.395], [5.513, 8.206, 5.309], [7.324, 6.322, 11.539], [8.765, 9.824, 6.241], [5.03, 0.634, 8.251], [2.208, 0.648, 5.485], [0.986, 7.831, 13.343], [6.623, 8.651, 12.649], [5.618, 7.142, 8.926], [8.605, 8.385, 10.919], [8.406, 1.595, 9.777], [8.962, 6.721, 6.433], [6.196, 5.749, 13.975], [8.94, 5.704, 7.712], [10.147, 10.12, 5.397], [3.076, 6.733, 11.388], [7.987, 1.631, 8.228], [7.657, 6.452, 5.462], [0.04, 3.918, 8.87], [5.44, 9.821, 7.359], [5.764, 9.775, 5.752], [8.961, 4.293, 8.509], [3.786, 8.185, 11.127], [7.131, 7.957, 11.334], [0.952, 1.491, 8.869], [3.611, 1.467, 5.833], [2.461, 5.691, 5.32], [4.379, 3.836, 15.795], [8.666, 0.412, 7.431], [8.963, 1.784, 11.28], [1.766, 6.825, 7.567], [1.056, 10.39, 8.997], [6.324, 6.992, 7.506], [8.008, 4.395, 9.847], [5.147, 4.897, 13.062], [6.371, 1.542, 8.301], [6.106, 6.777, 5.901], [9.11, 0.31, 11.925], [8.414, 3.063, 7.579], [5.112, 5.533, 5.497], [2.324, 9.835, 9.778], [1.471, 6.856, 5.958], [6.281, 8.171, 9.956], [10.32, 9.813, 9.833], [4.819, 0.511, 5.157], [4.101, 5.815, 12.257], [8.879, 8.308, 6.838], [5.954, 4.15, 11.775], [3.632, 4.993, 7.544], [3.628, 3.132, 5.511], [1.757, 6.83, 12.312], [10.421, 2.502, 11.111], [9.715, 9.463, 11.278], [5.654, 2.963, 16.298], [1.202, 9.896, 5.903], [1.726, 8.403, 5.424], [6.787, 5.069, 10.672], [1.096, 9.805, 7.508], [4.09, 7.516, 8.587], [7.354, 10.024, 5.425], [8.063, 2.636, 12.303], [2.28, 3.262, 10.338], [0.855, 2.832, 9.786], [10.402, 6.494, 5.691], [4.196, 9.461, 22.409], [9.453, 9.456, 22.421], [5.343, 0.708, 22.843], [9.839, 9.148, 19.078], [1.414, 4.118, 19.19], [0.417, 2.456, 21.025], [10.483, 6.883, 14.283], [5.669, 5.96, 21.024], [5.339, 4.211, 22.838], [6.817, 7.642, 19.211], [4.192, 5.958, 22.409], [8.199, 2.456, 20.838], [3.328, 10.158, 14.379], [1.534, 0.708, 21.307], [6.882, 4.19, 19.174], [1.196, 2.467, 15.408], [2.164, 0.742, 19.13], [7.768, 5.927, 18.55], [0.42, 9.458, 21.026], [8.194, 5.96, 20.838], [9.872, 0.726, 19.249], [9.473, 4.71, 18.621], [4.437, 2.971, 18.663], [1.529, 7.707, 21.303], [5.589, 6.857, 15.603], [2.602, 2.603, 18.512], [7.252, 6.027, 16.686], [2.903, 0.713, 22.782], [9.604, 0.682, 17.007], [0.096, 7.703, 22.836], [0.595, 6.012, 18.529], [5.339, 7.709, 22.84], [0.529, 4.228, 14.778], [8.368, 2.23, 17.676], [8.157, 0.709, 22.8], [2.502, 9.582, 18.072], [4.194, 2.458, 22.411], [2.911, 10.437, 16.376], [2.942, 5.955, 20.82], [0.583, 2.262, 17.469], [1.53, 4.206, 21.304], [2.948, 9.469, 20.821], [2.357, 1.48, 14.199], [5.674, 9.461, 21.03], [6.27, 2.552, 18.159], [4.303, 8.845, 18.233], [2.899, 4.21, 22.777], [9.451, 2.454, 22.421], [0.414, 5.955, 21.021], [10.106, 1.251, 15.223], [8.154, 7.709, 22.794], [6.784, 4.209, 21.32], [0.096, 4.205, 22.839], [4.623, 8.175, 14.447], [2.946, 2.456, 20.82], [8.375, 9.684, 17.69], [2.9, 7.71, 22.772], [0.436, 9.659, 17.454], [6.212, 9.259, 18.208], [0.886, 6.036, 16.681], [9.448, 5.954, 22.42], [9.408, 7.218, 18.582], [8.153, 4.208, 22.794], [8.203, 9.466, 20.839], [9.723, 2.745, 19.072], [0.1, 0.705, 22.841], [1.312, 7.908, 19.151], [6.788, 0.71, 21.324], [5.3, 0.046, 14.157], [5.673, 2.458, 21.03], [6.784, 7.709, 21.321], [4.386, 5.4, 16.239], [6.555, 1.454, 13.282], [8.42, 6.23, 13.742], [2.956, 3.173, 16.417], [5.659, 9.116, 13.737], [4.438, 2.789, 10.461], [8.76, 7.883, 16.014], [6.422, 8.526, 16.402], [3.381, 10.488, 12.193], [0.52, 5.71, 15.246], [9.422, 3.545, 13.614], [6.372, 0.692, 18.992], [1.932, 8.71, 14.261], [2.366, 2.375, 12.298]]}, "structure_after_r2SCAN": {"cell_angstrom": [10.5, 10.5, 28.0], "elements": "O O O Si O Si O Si O O O Si Si O Si O Si O O Si O O O Si Si O O O Si Si O Si O Si O Si O Si O Si O O Si O Si O O O O Si O O O O O O O O O O Si O Si O Si O O O O O Si O Hf Hf O Hf O O O O O O Hf O Hf Hf O Hf O Hf O O O O O Hf Hf Hf O O Hf O Hf O O O O Hf Hf O O O Hf O O O Hf O O Hf O O O Hf O O O O O O Hf O Hf O O O Hf O O Hf O O Hf O Ag Ag O Be Ag Ag O O Be Ag O O Ag", "tags": "1110100110100011111010010000001110010101011001001011010100111100100011102221121221221211112211121112121211212121221211222122212121112122121212211111111111111", "positions_angstrom": [[2.677, 6.047, 9.964], [4.544, 4.005, 14.008], [4.696, 0.181, 9.772], [3.048, 6.274, 8.389], [5.719, 5.687, 9.614], [3.704, 4.766, 5.923], [3.866, 1.414, 7.434], [3.614, 9.833, 10.743], [0.292, 9.047, 12.351], [5.513, 8.206, 5.309], [7.428, 6.384, 11.456], [8.765, 9.824, 6.241], [5.03, 0.634, 8.251], [2.208, 0.648, 5.485], [1.119, 8.05, 13.304], [6.761, 8.712, 12.581], [5.629, 7.176, 8.92], [8.746, 8.406, 10.891], [8.406, 1.648, 9.775], [8.962, 6.721, 6.433], [6.293, 5.917, 13.84], [8.94, 5.704, 7.712], [10.147, 10.12, 5.397], [3.113, 6.814, 11.347], [7.987, 1.631, 8.228], [7.657, 6.452, 5.462], [0.04, 3.918, 8.87], [5.44, 9.821, 7.359], [5.764, 9.775, 5.752], [8.961, 4.293, 8.509], [3.85, 8.237, 11.058], [7.246, 8.015, 11.262], [1.058, 1.547, 8.748], [3.611, 1.467, 5.833], [2.461, 5.691, 5.32], [4.691, 4.021, 15.666], [8.666, 0.412, 7.431], [9.025, 1.838, 11.254], [1.766, 6.825, 7.567], [1.094, 10.455, 8.965], [6.324, 6.992, 7.506], [8.024, 4.401, 9.832], [5.243, 5.036, 12.972], [6.371, 1.542, 8.301], [6.106, 6.777, 5.901], [9.051, 0.363, 11.92], [8.414, 3.063, 7.579], [5.112, 5.533, 5.497], [2.335, 9.885, 9.777], [1.471, 6.856, 5.958], [6.364, 8.212, 9.9], [10.328, 9.992, 9.819], [4.819, 0.511, 5.157], [4.154, 5.899, 12.179], [8.879, 8.308, 6.838], [6.023, 4.222, 11.735], [3.632, 4.993, 7.544], [3.628, 3.132, 5.511], [1.826, 6.982, 12.297], [10.539, 2.41, 11.043], [9.765, 9.574, 11.259], [6.018, 3.158, 16.039], [1.202, 9.896, 5.903], [1.726, 8.403, 5.424], [6.844, 5.128, 10.639], [1.096, 9.805, 7.508], [4.09, 7.516, 8.587], [7.354, 10.024, 5.425], [8.232, 2.814, 12.249], [2.341, 3.33, 10.218], [0.916, 2.843, 9.718], [10.402, 6.494, 5.691], [4.642, 9.694, 22.12], [9.898, 9.689, 22.132], [5.788, 0.941, 22.554], [10.234, 9.367, 18.794], [1.85, 4.35, 18.913], [0.862, 2.689, 20.735], [10.612, 7.116, 14.242], [6.114, 6.193, 20.734], [5.784, 4.444, 22.549], [7.263, 7.883, 18.918], [4.638, 6.191, 22.119], [8.644, 2.689, 20.549], [3.559, 10.298, 14.283], [1.98, 0.941, 21.017], [7.312, 4.416, 18.889], [1.524, 2.756, 15.188], [2.544, 0.951, 18.91], [8.201, 6.158, 18.25], [0.865, 9.691, 20.736], [8.64, 6.193, 20.548], [10.219, 0.949, 18.975], [9.898, 4.928, 18.302], [4.842, 3.19, 18.393], [1.974, 7.94, 21.013], [5.85, 7.051, 15.474], [3.004, 2.798, 18.273], [7.587, 6.242, 16.427], [3.348, 0.946, 22.492], [9.994, 0.891, 16.725], [0.542, 7.936, 22.547], [1.025, 6.221, 18.244], [5.784, 7.942, 22.55], [0.821, 4.485, 14.516], [8.755, 2.446, 17.393], [8.602, 0.942, 22.51], [2.932, 9.751, 17.925], [4.639, 2.691, 22.121], [3.338, 10.672, 16.276], [3.387, 6.188, 20.53], [0.96, 2.469, 17.216], [1.976, 4.439, 21.014], [3.393, 9.702, 20.532], [2.68, 1.664, 14.086], [6.12, 9.694, 20.74], [6.671, 2.777, 17.888], [4.727, 8.934, 17.946], [3.345, 4.442, 22.488], [9.896, 2.687, 22.131], [0.859, 6.188, 20.731], [10.461, 1.514, 14.954], [8.599, 7.942, 22.505], [7.23, 4.442, 21.031], [0.541, 4.438, 22.549], [4.796, 8.363, 14.392], [3.392, 2.689, 20.531], [8.774, 9.893, 17.409], [3.345, 7.943, 22.482], [0.865, 9.912, 17.233], [6.614, 9.478, 17.911], [1.393, 6.212, 16.419], [9.894, 6.187, 22.13], [9.843, 7.44, 18.253], [8.598, 4.44, 22.505], [8.648, 9.699, 20.549], [10.102, 2.961, 18.786], [0.546, 0.938, 22.552], [1.754, 8.111, 18.879], [7.234, 0.942, 21.034], [5.522, 0.211, 14.035], [6.118, 2.691, 20.741], [7.229, 7.942, 21.032], [4.725, 5.563, 16.171], [6.71, 1.688, 13.243], [8.575, 6.284, 13.608], [3.283, 3.355, 16.25], [5.87, 9.27, 13.676], [4.514, 3.015, 10.216], [9.038, 8.223, 15.622], [6.814, 8.774, 16.088], [3.479, 10.54, 12.146], [0.814, 5.93, 15.051], [9.686, 3.724, 13.442], [6.754, 0.907, 18.702], [2.086, 8.903, 14.22], [2.586, 2.437, 12.145]]}, "run_times": ["melt and quench of 2 cells with the learned potential PET-MAD, 64 runs (157 atoms): 2,013 to 5,368 s each on 4 vCPUs (AMD EPYC, Intel Xeon).", "r²SCAN relaxation, 124 runs (157 atoms): 107 to 749 s each on 16 vCPUs (AMD EPYC, Intel Xeon).", "HSE06 single point, 4 runs (157 atoms): 592 to 692 s each on 16 vCPUs (AMD EPYC)."]}